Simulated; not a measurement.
{"material": "Ta(110) on NiGe(011) (MnP structure)", "family": "metal films on ceramics with which they would react", "design": {"metal": "Ta(110)", "substrate": "NiGe(011)"}, "interface": "Ta(110) on NiGe(011) (MnP structure)", "metal_structure": "bcc", "model": "A clean film on a clean face, at 0 K. It is strained to a common cell with at least six of its atoms to a layer, and never to a smaller one or a multiple of that, even where the two lattices match, so it usually meets the face at many different sites. The work of adhesion is the work to part them, or twice the metal's surface energy if that is less. The contact angle follows from it by the Young–Dupré equation.", "method": "r²SCAN+rVV10 with PAW at 450 eV, in the DFT code. The learned potential PET-MAD searched for the face's reconstruction and the film's placing, and DFT relaxed the lowest that it found, with the ceramic's lower half held and the film's outer layers rigid. There is no dipole correction. Each material's crystal and surface energy, and an insulator's band edges, were calculated once beforehand, and aren't among this design's timed runs.", "check_against_measurements": {"summary": "This method failed its check. On 45 pairs that would react, changes in the work of adhesion were 1.3 J/m² from those of liquid drops, mostly read at second hand, where 0.45 was allowed and predicting none gives 0.94. Under half of the large changes had the right sign. The drops' works were divided by 0.78, for temperature. A real drop lies on the products of its reaction, while this film lies on the unreacted crystal. The angle was not scored, and the height and any barrier are unchecked.", "properties": {}}, "work_of_adhesion_J_per_m2": 3.62, "work_to_part_J_per_m2": 3.62, "work_to_part_before_sides_relax_J_per_m2": 4.76, "work_to_part_by_PET_MAD_J_per_m2": 3.11, "given_back_as_sides_relax_J_per_m2": {"film": 0.24, "ceramic": 0.91}, "contact_angle_degrees": 75, "metal_surface_energy_J_per_m2": 2.86, "ceramic_surface_energy_mean_of_both_faces_J_per_m2": 1.6, "first_layer_above_highest_ceramic_atom_angstrom": 1.9, "first_layer_to_nearest_ceramic_atom": {"Ta–Ge": {"least_angstrom": 2.5, "mean_angstrom": 2.73, "film_atoms": 14, "film_atoms_near_the_least": 8, "near_means_within_angstrom": 0.35}, "Ta–Ni": {"least_angstrom": 2.55, "mean_angstrom": 2.8, "film_atoms": 14, "film_atoms_near_the_least": 12, "near_means_within_angstrom": 0.35}}, "in_the_top_angstrom_of_a_cell_of_the_bare_face": "2 Ge and 2 Ni", "area_angstrom2": 106.9, "film_principal_strains": [0.0098, -0.015], "angle_as_laid_between_film_shortest_in_plane_bond_and_face_shortest_repeat_degrees": 19.9, "k_mesh": [3, 2, 1], "crystals": ["NiGe is indexed in Pnma, with a = 5.301 Å, b = 3.433 Å, c = 5.782 Å, as DFT relaxed it. It started from the Crystallography Open Database's entry 9008935, which PET-MAD relaxed first."], "structure_relaxed_by_PET_MAD": {"cell_angstrom": [[5.301, 6.724, 0.0], [-10.602, 6.724, 0.0], [0.0, 0.0, 27.605]], "elements": ["Ge", "Ge", "Ge", "Ge", "Ge", "Ge", "Ni", "Ni", "Ni", "Ni", "Ni", "Ni", "Ni", "Ni", "Ni", "Ni", "Ni", "Ni", "Ge", "Ge", "Ge", "Ge", "Ge", "Ge", "Ge", "Ge", "Ge", "Ge", "Ge", "Ge", "Ni", "Ni", "Ni", "Ni", "Ni", "Ni", "Ni", "Ni", "Ni", "Ni", "Ni", "Ni", "Ge", "Ge", "Ge", "Ge", "Ge", "Ge", "Ge", "Ge", "Ge", "Ge", "Ge", "Ge", "Ni", "Ni", "Ni", "Ni", "Ni", "Ni", "Ni", "Ni", "Ni", "Ni", "Ni", "Ni", "Ge", "Ge", "Ge", "Ge", "Ge", "Ge", "Ta", "Ta", "Ta", "Ta", "Ta", "Ta", "Ta", "Ta", "Ta", "Ta", "Ta", "Ta", "Ta", "Ta", "Ta", "Ta", "Ta", "Ta", "Ta", "Ta", "Ta", "Ta", "Ta", "Ta", "Ta", "Ta", "Ta", "Ta", "Ta", "Ta", "Ta", "Ta", "Ta", "Ta", "Ta", "Ta", "Ta", "Ta", "Ta", "Ta", "Ta", "Ta", "Ta", "Ta", "Ta", "Ta", "Ta", "Ta", "Ta", "Ta", "Ta", "Ta", "Ta", "Ta", "Ta", "Ta"], "positions_angstrom": [[-6.244, 6.198, 5.501], [4.358, 6.198, 5.501], [-0.943, 6.198, 5.501], [-1.707, 9.56, 5.5], [-7.008, 9.56, 5.5], [-1.707, 2.836, 5.5], [-5.33, 8.204, 6.398], [-0.029, 1.479, 6.398], [-0.029, 8.204, 6.398], [-2.621, 11.566, 6.398], [2.68, 4.841, 6.398], [-2.621, 4.841, 6.398], [-5.375, 4.187, 6.594], [-5.375, 10.911, 6.594], [-0.074, 4.187, 6.594], [-2.576, 7.549, 6.593], [-7.877, 7.549, 6.593], [2.724, 7.549, 6.593], [-9.602, 6.178, 7.316], [1.0, 6.178, 7.316], [-4.301, 6.178, 7.316], [-3.65, 9.54, 7.316], [1.65, 2.815, 7.316], [-3.65, 2.815, 7.316], [-1.036, 7.744, 8.42], [-6.336, 7.744, 8.42], [-1.036, 1.02, 8.42], [-1.615, 11.106, 8.421], [-6.916, 11.106, 8.421], [-1.615, 4.382, 8.421], [-5.272, 9.715, 9.187], [0.029, 2.991, 9.187], [0.029, 9.715, 9.187], [-7.98, 6.353, 9.187], [2.622, 6.353, 9.187], [-2.679, 6.353, 9.187], [-5.281, 5.789, 9.513], [-5.302, 12.544, 9.492], [-0.008, 5.79, 9.527], [-2.675, 9.176, 9.503], [-7.968, 9.137, 9.404], [-2.631, 2.414, 9.52], [-4.247, 7.738, 10.473], [-9.461, 7.72, 10.474], [1.023, 7.748, 10.398], [-3.856, 11.044, 10.636], [1.665, 4.425, 10.361], [-3.683, 4.343, 10.361], [-1.306, 9.362, 11.455], [-6.473, 9.744, 11.144], [-0.867, 2.802, 11.309], [-6.959, 5.762, 11.168], [4.081, 6.288, 11.531], [-1.708, 6.118, 11.339], [-5.145, 11.543, 12.92], [0.042, 4.903, 12.266], [-5.344, 4.496, 12.21], [-2.746, 8.031, 12.851], [-7.28, 8.941, 13.11], [3.123, 8.248, 12.695], [-0.214, 7.448, 12.519], [-5.498, 7.075, 12.514], [0.388, 0.845, 12.791], [-2.651, 10.848, 12.855], [2.897, 4.486, 12.495], [-2.474, 4.011, 12.458], [-4.868, 9.168, 13.175], [1.109, 3.06, 13.028], [1.004, 9.335, 13.026], [-7.946, 6.726, 13.165], [1.783, 6.378, 13.017], [-3.648, 5.833, 13.076], [1.53, 13.81, 15.24], [1.581, 10.8, 15.096], [-1.105, 14.526, 15.212], [-1.103, 11.742, 14.924], [-1.105, 8.882, 14.863], [4.096, 12.675, 14.743], [-3.781, 15.295, 15.214], [-3.912, 12.53, 15.14], [-3.664, 9.879, 15.232], [-6.407, 16.408, 14.791], [-6.544, 13.472, 14.837], [-1.172, 17.369, 15.057], [-9.135, 14.55, 15.137], [-3.893, 18.264, 15.075], [2.9, 14.633, 17.409], [2.856, 11.745, 17.339], [0.212, 15.537, 17.468], [0.18, 12.636, 17.385], [0.208, 9.74, 17.337], [0.147, 6.816, 17.33], [-2.495, 16.473, 17.414], [-2.524, 13.586, 17.438], [-2.411, 10.77, 17.43], [-5.167, 17.367, 17.344], [-5.207, 14.495, 17.378], [-5.169, 11.65, 17.425], [-7.769, 15.563, 17.329], [-7.823, 12.643, 17.33], [1.491, 13.603, 19.775], [1.491, 10.721, 19.775], [-1.159, 14.563, 19.775], [-1.159, 11.682, 19.775], [-1.159, 8.8, 19.775], [4.142, 12.642, 19.775], [-3.81, 15.524, 19.775], [-3.81, 12.642, 19.775], [-3.81, 9.76, 19.775], [-6.46, 16.485, 19.775], [-6.46, 13.603, 19.775], [-1.159, 17.445, 19.775], [-9.11, 14.563, 19.775], [-3.81, 18.406, 19.775], [2.816, 14.563, 22.105], [2.816, 11.682, 22.105], [0.166, 15.524, 22.105], [0.166, 12.642, 22.105], [0.166, 9.76, 22.105], [0.166, 6.878, 22.105], [-2.484, 16.485, 22.105], [-2.484, 13.603, 22.105], [-2.484, 10.721, 22.105], [-5.135, 17.445, 22.105], [-5.135, 14.563, 22.105], [-5.135, 11.682, 22.105], [-7.785, 15.524, 22.105], [-7.785, 12.642, 22.105]]}, "structure_relaxed_by_DFT": {"cell_angstrom": [[5.301, 6.724, 0.0], [-10.602, 6.724, 0.0], [0.0, 0.0, 27.605]], "elements": ["Ge", "Ge", "Ge", "Ge", "Ge", "Ge", "Ni", "Ni", "Ni", "Ni", "Ni", "Ni", "Ni", "Ni", "Ni", "Ni", "Ni", "Ni", "Ge", "Ge", "Ge", "Ge", "Ge", "Ge", "Ge", "Ge", "Ge", "Ge", "Ge", "Ge", "Ni", "Ni", "Ni", "Ni", "Ni", "Ni", "Ni", "Ni", "Ni", "Ni", "Ni", "Ni", "Ge", "Ge", "Ge", "Ge", "Ge", "Ge", "Ge", "Ge", "Ge", "Ge", "Ge", "Ge", "Ni", "Ni", "Ni", "Ni", "Ni", "Ni", "Ni", "Ni", "Ni", "Ni", "Ni", "Ni", "Ge", "Ge", "Ge", "Ge", "Ge", "Ge", "Ta", "Ta", "Ta", "Ta", "Ta", "Ta", "Ta", "Ta", "Ta", "Ta", "Ta", "Ta", "Ta", "Ta", "Ta", "Ta", "Ta", "Ta", "Ta", "Ta", "Ta", "Ta", "Ta", "Ta", "Ta", "Ta", "Ta", "Ta", "Ta", "Ta", "Ta", "Ta", "Ta", "Ta", "Ta", "Ta", "Ta", "Ta", "Ta", "Ta", "Ta", "Ta", "Ta", "Ta", "Ta", "Ta", "Ta", "Ta", "Ta", "Ta", "Ta", "Ta", "Ta", "Ta", "Ta", "Ta"], "positions_angstrom": [[-6.244, 6.198, 5.501], [4.358, 6.198, 5.501], [-0.943, 6.198, 5.501], [-1.707, 9.56, 5.5], [-7.008, 9.56, 5.5], [-1.707, 2.836, 5.5], [-5.33, 8.204, 6.398], [-0.029, 1.479, 6.398], [-0.029, 8.204, 6.398], [-2.621, 11.566, 6.398], [2.68, 4.841, 6.398], [-2.621, 4.841, 6.398], [-5.375, 4.187, 6.594], [-5.375, 10.911, 6.594], [-0.074, 4.187, 6.594], [-2.576, 7.549, 6.593], [-7.877, 7.549, 6.593], [2.724, 7.549, 6.593], [-9.602, 6.178, 7.316], [1.0, 6.178, 7.316], [-4.301, 6.178, 7.316], [-3.65, 9.54, 7.316], [1.65, 2.815, 7.316], [-3.65, 2.815, 7.316], [-1.036, 7.744, 8.42], [-6.336, 7.744, 8.42], [-1.036, 1.02, 8.42], [-1.615, 11.106, 8.421], [-6.916, 11.106, 8.421], [-1.615, 4.382, 8.421], [-5.272, 9.715, 9.187], [0.029, 2.991, 9.187], [0.029, 9.715, 9.187], [-7.98, 6.353, 9.187], [2.622, 6.353, 9.187], [-2.679, 6.353, 9.187], [-5.288, 5.786, 9.516], [-5.299, 12.55, 9.494], [-0.021, 5.804, 9.536], [-2.682, 9.168, 9.488], [-7.968, 9.149, 9.414], [-2.609, 2.417, 9.539], [-4.266, 7.743, 10.47], [-9.462, 7.714, 10.461], [1.014, 7.764, 10.376], [-3.829, 11.048, 10.588], [1.664, 4.443, 10.349], [-3.667, 4.358, 10.363], [-1.308, 9.331, 11.453], [-6.455, 9.835, 11.125], [-0.845, 2.763, 11.329], [-6.972, 5.747, 11.158], [4.064, 6.272, 11.53], [-1.734, 6.1, 11.354], [-5.149, 11.507, 12.855], [0.034, 4.87, 12.233], [-5.382, 4.472, 12.207], [-2.745, 7.96, 12.79], [-7.288, 8.896, 13.015], [3.084, 8.2, 12.639], [-0.227, 7.426, 12.506], [-5.55, 7.021, 12.54], [0.346, 0.849, 12.776], [-2.659, 10.82, 12.802], [2.89, 4.479, 12.505], [-2.448, 3.993, 12.471], [-4.838, 9.134, 13.074], [1.12, 3.046, 13.015], [1.02, 9.308, 12.959], [-8.025, 6.714, 13.105], [1.745, 6.349, 12.994], [-3.685, 5.794, 13.056], [1.53, 13.788, 15.203], [1.568, 10.771, 15.055], [-1.114, 14.511, 15.142], [-1.094, 11.747, 14.889], [-1.101, 8.898, 14.825], [4.108, 12.653, 14.733], [-3.794, 15.259, 15.176], [-3.924, 12.497, 15.101], [-3.679, 9.856, 15.166], [-6.427, 16.38, 14.792], [-6.57, 13.416, 14.821], [-1.178, 17.318, 15.009], [-9.153, 14.534, 15.09], [-3.889, 18.238, 15.054], [2.897, 14.614, 17.368], [2.861, 11.706, 17.299], [0.205, 15.517, 17.42], [0.184, 12.63, 17.348], [0.201, 9.757, 17.31], [0.152, 6.828, 17.302], [-2.5, 16.453, 17.369], [-2.51, 13.575, 17.406], [-2.43, 10.755, 17.376], [-5.17, 17.373, 17.315], [-5.206, 14.483, 17.348], [-5.169, 11.63, 17.383], [-7.783, 15.526, 17.301], [-7.819, 12.608, 17.309], [1.497, 13.594, 19.649], [1.497, 10.712, 19.649], [-1.153, 14.554, 19.649], [-1.153, 11.673, 19.649], [-1.153, 8.791, 19.649], [4.148, 12.633, 19.649], [-3.804, 15.515, 19.649], [-3.804, 12.633, 19.649], [-3.804, 9.751, 19.649], [-6.454, 16.476, 19.649], [-6.454, 13.594, 19.649], [-1.153, 17.436, 19.649], [-9.104, 14.554, 19.649], [-3.804, 18.397, 19.649], [2.822, 14.554, 21.979], [2.822, 11.673, 21.979], [0.172, 15.515, 21.979], [0.172, 12.633, 21.979], [0.172, 9.751, 21.979], [0.172, 6.869, 21.979], [-2.478, 16.476, 21.979], [-2.478, 13.594, 21.979], [-2.478, 10.712, 21.979], [-5.129, 17.436, 21.979], [-5.129, 14.554, 21.979], [-5.129, 11.673, 21.979], [-7.779, 15.515, 21.979], [-7.779, 12.633, 21.979]]}, "notes_on_the_results": {"warnings": ["The ceramic itself would cleave for less than the work of adhesion, at 3.20 J/m².", "By PET-MAD's energies of known phases, these two would react, by 0.27 eV an atom. This is their contact before any new phase has grown."]}, "run_times": ["search of a film's placings with PET-MAD (128 atoms): 148 s on 16 vCPUs (AMD EPYC).", "r²SCAN+rVV10 relaxation of a slab, 6 runs (56 to 128 atoms): 64 to 826 s each on 16 vCPUs (AMD EPYC, Intel Xeon)."]}